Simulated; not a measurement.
{"step": "SiF2CH3* → CH3* + SiF2*", "face": "C54-TiSi₂(131)", "about": "Part of a network of reactions for the thermal atomic layer deposition of TiSi2 on itself. The slab was cut from the crystal at rev-vdW-DF2's lattice (a = 4.805, b = 8.267, c = 8.541 Å), and is 7.5 Å thick, with its lowest 50% of atoms held and Si and Ti outermost. In rev-vdW-DF2 its surface energy is 10% above that of the lowest face that was tried, (111), at chemical potentials midway between those of the film's equilibria with its two neighbouring solids. In rev-vdW-DF2's tests of this slab with Cl, CO and an adatom, a finer k-mesh than the energies' moved an energy of adsorption by up to 0.01 eV (0.8%), a wider cell (where the site was the same) by 0.008 eV (0.5%), and more held layers by 0.01 eV (0.7%), where the percentages are of those energies' mean size. By rev-vdW-DF2's static energies this ending would take up more Si even at the film's Si-poor limit, so a lone fragment here binds to a face that would probably be partly covered. The film is taken to be this form of the crystal, though it may grow in another, or be amorphous.", "method": "Plane-wave PAW DFT in our DFT code. rev-vdW-DF2 made the structures and vibrations, from starts that learned potentials proposed, and r²SCAN+rVV10, optB88-vdW and RPBE are single points on those structures. optB88-vdW is close kin to rev-vdW-DF2, so their agreement shows little, and RPBE has no dispersion, so it binds large fragments too weakly. A star marks what is adsorbed. Each fragment is alone in its cell on a clean face, where a film that grows is crowded and rough. Energies are electronic, with no zero-point energy unless they say so. The slab is Ti24Si48, with its lowest 36 atoms held, in a cell of 1.11 nm² by 25 Å, with a dipole correction. Its k-mesh is 2×2 shifted for structures and 3×3 shifted for energies, which are extrapolated from a Gaussian smearing of 0.2 eV. Each energy had a search for lower electronic states. rev-vdW-DF2's also tested for a magnet, and the other methods have spin only where it found one. Wavenumbers are with the slab held still, so by the reduced mass the stretch of a bond to one of its atoms is too low, by up to about half where that atom is much the lighter. Reactants and products are each at their lowest found, and apart, from runs that aren't among those timed here. Atoms count as bonded within 1.22 times the sum of their covalent radii plus 0.1 Å, and hollows of different stacking aren't told apart.", "search": "The learned potential PET-MAD began 18 scans and 40 guesses with the bonds half made, and refined the lowest, which it also tried at 24 other places. Another learned potential climbed from 32 copies of the lowest tops. DFT tried 1 of the lowest paths, and a lower one may exist. Moves between sites and conformers are taken to be faster than the step. One calculator jumped between all these structures, which is the likely cause of any warning on its trajectory's energy.", "known_errors": ["Against 15 barriers of small molecules on Ru, Rh, Ir and NiAl, derived from measurements (three are those of functionals that match molecular beams, one of them RPBE), the mean absolute error was 0.41 eV (46% of the mean size) in rev-vdW-DF2, 0.50 (55%) in r²SCAN+rVV10, 0.35 (39%) in optB88-vdW and 0.16 (18%) in RPBE. On average rev-vdW-DF2 put the 7 from the gas 0.56 eV (77%) too low, the 5 splittings on the surface 0.29 eV (31%) too low and the 3 recombinations 0.28 eV (22%) too high. In rev-vdW-DF2, 29 differences between them of over 0.2 eV (0.87 on average) were 58% off, and 86% had the right sign. So rev-vdW-DF2 missed our pass mark (0.2 eV and 25%, with differences under 50% off and 85% right in sign). RPBE met it. Trends between faces are barely tested. No measured case had a halogen, a precursor or a large ligand, or was on Mo or a silicide.", "A random 162 steps were searched again on PET-MAD alone, about three times as hard and from another seed. In rev-vdW-DF2 its top was over 0.1 eV lower (about 14% of a typical barrier) in 24, and that much higher in 11. Only 10 of the lower ones were converged saddles that lead to the products, and those were at most 0.5 eV lower.", "As a test of the program alone, VASP made r²SCAN+rVV10 single points on the same structures for 1099 steps of smaller fragments without spin. Its barriers differed from our DFT code's by a mean 0.004 eV (0.6% of their mean size), and by at most 0.03."], "outcome": "The top is a saddle that was converged on DFT's forces, with a negative curvature along its mode. DFT relaxations from its two sides gave the structures before and after it. Those could stop at 0.05 eV/Å, so either may be a shelf and no true minimum.", "top_above_the_reactants_eV": {"rev-vdW-DF2": 0.74, "r²SCAN+rVV10": 0.76, "optB88-vdW": 0.72, "RPBE": 0.76, "range": "0.04 eV, 5% of their mean size (0.04 eV without RPBE)"}, "reaction_energy_eV": {"rev-vdW-DF2": 0.23, "r²SCAN+rVV10": 0.21, "optB88-vdW": 0.25, "RPBE": 0.28, "range": "0.07 eV, 29% of their mean size (0.04 eV without RPBE)", "signs": "agree"}, "rates": {"about": "By transition-state theory, at kT/h over the highest in free energy of the top and the two sides, with no tunnelling, diffusion or count of equivalent paths. Where two fragments meet, a constant is per site, and is to be multiplied by both coverages. The adsorbate's atoms vibrate harmonically on a rigid slab, with imaginary modes and those under 50 cm⁻¹ raised to that, which understates the entropy of what is loosely bound.", "°C": [200, 300, 400], "forward": {"rev-vdW-DF2_zero_point_change_to_the_top_eV": -0.08, "rev-vdW-DF2_prefactor_over_the_top_at_300_°C_per_s": "8.4e+12", "log10_rate_constant_per_s": {"rev-vdW-DF2": [5.8, 7.1, 8.0], "r²SCAN+rVV10": [5.6, 7.0, 7.9], "optB88-vdW": [6.0, 7.3, 8.2], "RPBE": [5.6, 6.9, 7.9], "range": [0.4, 0.4, 0.3], "range_without_RPBE": [0.4, 0.3, 0.3]}}, "backward": {"rev-vdW-DF2_zero_point_change_to_the_top_eV": -0.06, "rev-vdW-DF2_prefactor_over_the_top_at_300_°C_per_s": "1.1e+13", "log10_rate_constant_per_s": {"rev-vdW-DF2": [8.2, 9.1, 9.8], "r²SCAN+rVV10": [7.8, 8.8, 9.5], "optB88-vdW": [8.7, 9.5, 10.1], "RPBE": [8.5, 9.3, 9.9], "range": [0.9, 0.7, 0.6], "range_without_RPBE": [0.9, 0.7, 0.6]}}}, "in_rev-vdW-DF2": {"apart": {"SiF2CH3*": "Si to 3 Si and 2 Ti; F to 1 Ti (×2)", "CH3*": "C to 1 Si", "SiF2*": "F to 1 Ti; Si to 3 Si and 2 Ti"}, "along_the_path": {"before": {"eV_against_the_top_on_the_structures_mesh": -0.47, "parting_C1–Si5_Å": 2.0, "bonded": "C to 1 Ti; Si to 3 Si and 2 Ti; F to 1 Ti"}, "top": {"eV_against_the_top_on_the_structures_mesh": 0.0, "parting_C1–Si5_Å": 3.55, "bonded": "C to 1 Ti; Si to 3 Si and 2 Ti; F to 1 Ti"}, "after": {"eV_against_the_top_on_the_structures_mesh": -0.25, "parting_C1–Si5_Å": 4.2, "bonded": "C to 2 Ti; Si to 3 Si and 2 Ti; F to 1 Ti"}}, "at_the_top": {"bonds_to_the_slab_Å": {"C1–Ti(s)": [2.13], "Si5–Si(s)": [2.34, 2.44, 2.64], "Si5–Ti(s)": [2.78, 2.98], "F6–Ti(s)": [2.07]}, "own_bonds_Å": {"C1–H2": 1.1, "C1–H3": 1.1, "C1–H4": 1.11, "Si5–F6": 1.81, "Si5–F7": 1.61}, "bader_charge_e": -0.94, "bader_charges_e": {"C1": -0.47, "H2": -0.01, "H3": 0.01, "H4": -0.0, "Si5": 1.22, "F6": -0.83, "F7": -0.85}, "work_function_eV": {"clean": 4.38, "with_it": 4.94}, "d_band_centre_of_the_bonded_atoms_when_clean_eV": 0.95, "largest_move_of_a_slab_atom_Å": 0.18, "wavenumbers_cm-1": "85i 82 107 128 144 190 199 221 304 311 353 402 448 463 825 1093 1329 1362 2857 2962 2989", "structure_Å": "C1 0.00 0.00 2.07; H2 -0.05 -1.08 2.26; H3 0.83 0.41 2.67; H4 -0.95 0.45 2.43; Si5 1.17 3.23 1.18; F6 2.80 3.57 1.90; F7 0.49 3.08 2.64; Ti(s) -0.06 0.76 0.08; Si(s) 2.13 1.93 -0.64; Si(s) -0.81 3.17 -0.55; Si(s) 0.92 5.21 -0.04; Ti(s) 3.59 3.97 0.03"}}, "run_times": ["a search for a fragment's poses with the learned potential PET-MAD (79 atoms): 487 s on 16 vCPUs (AMD EPYC).", "a search for a step's saddles with the learned potential PET-MAD (79 atoms): 899 s on 16 vCPUs (Intel Xeon).", "rev-vdW-DF2 search for a saddle and its ends in our DFT code, with the learned potential PET-MAD choosing the steps (79 atoms): 559 s on 16 vCPUs (Intel Xeon).", "rev-vdW-DF2 relaxation of a slab in our DFT code (72 atoms): 31 s on 16 vCPUs (AMD EPYC).", "rev-vdW-DF2 single point on a slab in our DFT code, with a search for lower electronic states, 3 runs (72 to 79 atoms): 14 to 344 s each on 16 vCPUs (AMD EPYC, Intel Xeon).", "r²SCAN+rVV10 single point on a slab in our DFT code, with a search for lower electronic states, 2 runs (72 to 79 atoms): 104 to 129 s each on 16 vCPUs (AMD EPYC).", "optB88-vdW single point on a slab in our DFT code, with a search for lower electronic states, 2 runs (72 to 79 atoms): 31 to 55 s each on 16 vCPUs (AMD EPYC).", "RPBE single point on a slab in our DFT code, with a search for lower electronic states, 2 runs (72 to 79 atoms): 30 to 40 s each on 16 vCPUs (AMD EPYC, Intel Xeon).", "searches for saddles and their ends with a learned potential, and not DFT (79 atoms): 31 s on one shared H100.", "rev-vdW-DF2 force constants of an adsorbate by finite differences in our DFT code, 2 runs (79 atoms): 223 to 375 s each on 16 vCPUs (AMD EPYC)."]}